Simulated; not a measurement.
{"formula": "Sr3RuN3", "space_group": "Cmcm", "property": "magnetic ground state among collinear orders", "method": {"name": "r²SCAN", "program": "dft", "known_error": "On insulators without a U in our tests, it told rightly whether a magnet has a net moment or is an antiferromagnet in 124 of 135, missed measured ordered moments by 0.4 μB on average, and gave an order to 9 of 22 that really have none. Its competing phases and elements may have used any of our builds. Put on one zero, their energies agreed within 0.13 meV per atom in nine of ten, but about one magnetic run in fifty ended in another state."}, "notes": ["The moments are spins alone, and a site's is that within a sphere whose radius is about 0.4 of its atom's shortest bond.", "A label such as N1 counts that element's sites, in the structure's order."], "caution": "Some of these results are doubtful; see the notes after them.", "values": {"magnetic_order": "antiferromagnetic", "kind_of_order_is_decided_in_this_method": true, "net_moment_μB_per_formula_unit": 0.0, "site_moments_μB": {"Ru": [0.39, -0.39], "N1": [0.03, -0.03], "N2": [0.13, -0.13]}, "list_of_orders": [{"order": "spins opposed in half of the Ru–Ru pairs at 5.02 Å, half at 5.31 Å and half at 6.99 Å", "energy_meV_per_magnetic_atom": -19.1}, {"order": "the ground state's order (spins opposed in all of the Ru–Ru pairs at 5.02 Å, all at 5.31 Å and none at 6.99 Å)", "energy_meV_per_magnetic_atom": -18.9}, {"order": "spins opposed in all of the Ru–Ru pairs at 5.02 Å, half at 5.31 Å and half at 6.99 Å", "energy_meV_per_magnetic_atom": -16.7}, {"order": "spins opposed in half of the Ru–Ru pairs at 5.02 Å, half at 5.31 Å and none at 6.99 Å", "energy_meV_per_magnetic_atom": -15.9}, {"order": "parallel spins", "energy_meV_per_magnetic_atom": 0}]}, "structure": {"cell": {"a": 8.849, "b": 10.809, "c": 5.374}, "sites": [["Sr", "4c", 0, 0.1075, 0.25], ["Sr", "8g", 0.2093, 0.382, 0.25], ["Ru", "4c", 0, 0.6953, 0.25], ["N", "4c", 0, 0.8755, 0.25], ["N", "8g", 0.1939, 0.628, 0.25]], "relaxed_in": "r²SCAN", "starting_structure": "a calculated one from the Alexandria database"}, "ground_state": {"method": "r²SCAN", "program": "dft", "energy_above_hull_meV_per_atom": 0}, "notes_on_the_results": {"notes": ["By their coarse meshes of k-points, the list's energies can be several meV off.", "Spins are opposed in all of the Ru–Ru pairs at 5.00 Å and in all at 5.31 Å. The spins form alternating (001) layers, 2.7 Å apart.", "This is the lowest state found from ten collinear starts. The list's distances and energies, per Ru, are from rougher runs with fewer k-points, on the structure relaxed from parallel spins. With the two compared states relaxed and with the full k-points, this state lies 21 meV per Ru below parallel spins. The order that is lowest in the list has no final run to set against this one, so the pattern of the opposed spins is in doubt. The list leaves out further states, from −15.0 up.", "Calculated moments can open a gap as narrow as this crystal's in one that is really a metal, as r²SCAN's do in TaSe₂, though a real gap may also be wider.", "The ground state leaves out spin–orbit coupling, which is strong on Ru, and can change or remove the moments, and with them the order and any gap."]}}